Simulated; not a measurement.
{"formula": "MgCdSe2", "space_group": "R3m", "property": "infrared spectrum", "method": {"name": "r²SCAN+rVV10, from the harmonic vibrations at Γ and the Born charges, with the response to a field in r²SCAN", "program": "dft", "known_error": "In our tests of r²SCAN on 200 measured infrared and Raman lines of 41 crystals, half of the frequencies were within 1.6% and nine in ten within 7%, soft ones worst, but no intensity was compared with a measurement."}, "notes": ["By symmetry, the optical modes are 3A1 + 3E, seen in both Raman and infrared spectra.", "Only a few kinds of bond are examined in naming a mode's motion, so it may also stretch others.", "The lines are at their harmonic, transverse frequencies. Stability away from Γ wasn't calculated. Intensities are areas, averaged over directions and for a mole of the formula as it's written. A relative one has the largest as 100. Brackets give the direction of the field that is absorbed. Only the main shares of the kinetic energy are given.", "The remaining notes are on the crystal's structure and ground state.", "The gap in r²SCAN+rVV10 is typically 20 to 30% too narrow, by our tests."], "structure": {"cell": {"a": 4.256, "c": 20.802}, "sites": [["Mg", "3a", 0, 0, 0], ["Cd", "3a", 0, 0, 0.4979], ["Se", "3a", 0, 0, 0.3709], ["Se", "3a", 0, 0, 0.8768]], "relaxed_in": "r²SCAN+rVV10", "starting_structure": "a calculated one from the Alexandria database"}, "values": {"infrared_active_lines": 6, "strongest_line_cm-1": 273, "its_intensity_km_per_mol": 375, "total_intensity_km_per_mol": 879, "highest_polar_longitudinal_frequency_cm-1": 322, "lines": [{"frequency_cm-1": 43, "symmetry": "E (⊥ c)", "relative_intensity": 0, "raman_active": true, "kinetic_energy": "Se 60%, Cd 25%, Mg 15%"}, {"frequency_cm-1": 150, "symmetry": "A1 (∥ c)", "relative_intensity": 9, "raman_active": true, "kinetic_energy": "Se 51%, Cd 44%"}, {"frequency_cm-1": 173, "symmetry": "E (⊥ c)", "relative_intensity": 52, "raman_active": true, "kinetic_energy": "Se 63%, Cd 37%", "motion": "stretches Cd–Se"}, {"frequency_cm-1": 179, "symmetry": "A1 (∥ c)", "relative_intensity": 15, "raman_active": true, "kinetic_energy": "Se 82%, Cd 18%", "motion": "stretches Cd–Se"}, {"frequency_cm-1": 273, "symmetry": "E (⊥ c)", "relative_intensity": 100, "raman_active": true, "kinetic_energy": "Mg 76%, Se 24%", "motion": "stretches Mg–Se"}, {"frequency_cm-1": 286, "symmetry": "A1 (∥ c)", "relative_intensity": 58, "raman_active": true, "kinetic_energy": "Mg 86%", "motion": "stretches Mg–Se"}]}, "ground_state": {"method": "r²SCAN+rVV10", "program": "dft", "energy_above_hull_meV_per_atom": 15, "magnetic_order": "none"}, "notes_on_the_results": {"notes": ["The Born charges, as means over directions and each element's atoms, are 1.94 for Mg, 2.14 for Cd and −2.04 for Se."]}, "run_times": {"this_property": ["r²SCAN+rVV10 finite-difference Γ-point phonons with their ground state (4 atoms, 196 k-points): 21 s on 16 vCPUs (AMD EPYC).", "r²SCAN DFPT permittivity and Born charges with their ground state (4 atoms, 196 k-points, further k-points of its own for the field's response): 46 s on 4 vCPUs (AMD EPYC).", "Together these used 8.7 vCPU-minutes."]}}